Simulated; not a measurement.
{"material": "amorphous Mg₀.₈Ta₀.₂O₁.₃ on SiGe₃", "family": "amorphous insulators on silicon, germanium and other cubic channels", "design": {"channel": "SiGe3", "host": "Mg", "guest": "Ta", "share": 0.2, "nitrogen": 0}, "what": "one periodic stack of amorphous Mg₀.₈Ta₀.₂O₁.₃ and SiGe₃(001), with two interfaces", "formula": "Mg48Ta12Ge64O94Si24", "method": "A stack is periodic, with two abrupt interfaces on SiGe₃(001), and has no native oxide, interlayer, hydrogen or fixed charge. The insulator has just enough extra anions to take the electrons of the faces' cut bonds. The channel is an unstrained, ordered cell of eight atoms, and not a random alloy. The insulator was melted and quenched between the faces by the learned potential PET-MAD, with every mass set to 25 u, under restraints that keep the channel whole, its back bonds free of anions, the anions apart and the film unpolarised. Then r²SCAN relaxed it for up to about eight steps at one k-point, with the channel's inner planes held, and lined up the two sides by the potentials at their atoms. The insulator's edges are medians over 6 cells of the glass alone, which PET-MAD quenched and r²SCAN relaxed. They are from PBE0 with 1/ε∞ of exact exchange, in one snapshot of PET-MAD's zero-point and 300 K vibrations. The channel's edges are HSE06's at r²SCAN's lattice, with the valence edge raised as spin–orbit coupling raises r²SCAN's. The code is our DFT code, but for the channel's lattice and spin–orbit shift and the glass's ε∞, which are VASP's.", "check_against_measurements": {"summary": "This method failed its check, against internal photoemission from one group on 12 channels and photoemission from seven groups on silicon. Between channels, a change in the insulator's conduction edge over the channel's valence edge was 0.68 eV off (root mean square), where 0.5 was allowed and predicting no change gives 0.70. A change of insulator was 0.69 eV off for electrons, against 0.64, and 0.87 for holes, against 0.92. Without silica, both were about twice as far off as predicting no change. Against internal photoemission, the conduction edges of insulators other than silica lay 0.5 eV too low on silicon, on average, and 0.5 eV too high on germanium. Barriers for holes were 0.7 eV too high on average, and Al₂O₃'s and HfO₂'s on silicon 0.9 to 2.3 eV too high. Nine of the alloy channels weren't compared, SiGe among them. The channel's gap, which the barrier for electrons subtracts, is unchecked, as are the density, the permittivity and the bonds.", "properties": {}}, "caveats": ["The potential feels no long-range field, and it sets where the ions near the interface end up, and so the interface's dipole. Melting eight pairs again in r²SCAN moved their mean barriers by up to 0.7 eV, and the standard errors leave that out.", "A stack has a gap if r²SCAN gives it over 0.3 eV at its one k-point. The others are averaged in, and the mean is unsound if they are the majority.", "By our own rule, a cell is partly crystallised if its cations' strongest Bragg peak is over half a perfect crystal's. Glassy ones have 0.15 to 0.4 of it, and some lie between.", "The hybrid's gaps of these glasses can miss those of real films by about 2 eV either way. Silica's is 9.9 eV against a measured 8.9 (Afanas'ev and Stesmans, 2000)."], "this_stack": {"electron_barrier_ev": 2.476, "hole_barrier_ev": 2.842, "r2scan_gap_at_one_k_point_ev": 1.24}, "mean_of_all_stacks": {"electron_barrier_ev": 2.367, "hole_barrier_ev": 2.953, "percent_with_a_gap": 100.0}, "partly_crystallised": false, "strongest_bragg_peak_of_the_cations": 0.201, "mean_atom_of_the_channel_faces": {"bonds_to_insulator_anions": 2.0, "bonds_to_insulator_cations": 0.062, "bonds_along_the_face": 0.0, "share_with_under_four_bonds": 0.0}, "largest_force_left_ev_angstrom": 0.269, "quench_ps": 15.0, "structure_from_learned_potential": {"lattice_angstrom": [[11.229, 0.0, 0.0], [0.0, 11.229, 0.0], [0.0, 0.0, 31.555]], "sites_fractional": [["Ge", 0.0284, 0.0276, 0.4452], ["Ge", 0.235, 0.2432, 0.4438], ["Ge", 0.9942, 0.4922, 0.433], ["Ge", 0.2709, 0.7801, 0.4531], ["Ge", 0.4769, 0.9889, 0.4387], ["Ge", 0.7797, 0.2781, 0.444], ["Ge", 0.5408, 0.5128, 0.4504], ["Ge", 0.7223, 0.7518, 0.4444], ["Ge", 0.3623, 0.1256, 0.3969], ["Ge", 0.3756, 0.6207, 0.4093], ["Ge", 0.8791, 0.1261, 0.4002], ["Ge", 0.8679, 0.638, 0.3992], ["Si", 0.1311, 0.3735, 0.3951], ["Si", 0.1368, 0.8822, 0.4024], ["Si", 0.6352, 0.3816, 0.3994], ["Si", 0.6168, 0.8779, 0.3963], ["Si", 0.2473, 0.9982, 0.3544], ["Si", 0.2555, 0.504, 0.3579], ["Si", 0.7496, 0.0007, 0.357], ["Si", 0.7524, 0.5043, 0.3554], ["Ge", 0.002, 0.2497, 0.3545], ["Ge", 0.0055, 0.7587, 0.358], ["Ge", 0.5024, 0.2535, 0.3578], ["Ge", 0.4939, 0.7444, 0.3573], ["Ge", 0.1264, 0.1236, 0.3114], ["Ge", 0.3736, 0.3764, 0.3114], ["Ge", 0.1264, 0.6236, 0.3114], ["Ge", 0.3736, 0.8764, 0.3114], ["Ge", 0.6264, 0.1236, 0.3114], ["Ge", 0.8736, 0.3764, 0.3114], ["Ge", 0.6264, 0.6236, 0.3114], ["Ge", 0.8736, 0.8764, 0.3114], ["Ge", 0.0014, 0.9986, 0.2659], ["Ge", 0.2486, 0.2514, 0.2659], ["Ge", 0.0014, 0.4986, 0.2659], ["Ge", 0.2486, 0.7514, 0.2659], ["Ge", 0.5014, 0.9986, 0.2659], ["Ge", 0.7486, 0.2514, 0.2659], ["Ge", 0.5014, 0.4986, 0.2659], ["Ge", 0.7486, 0.7514, 0.2659], ["Ge", 0.3736, 0.1236, 0.2214], ["Ge", 0.3736, 0.6236, 0.2214], ["Ge", 0.8736, 0.1236, 0.2214], ["Ge", 0.8736, 0.6236, 0.2214], ["Si", 0.1264, 0.3764, 0.2214], ["Si", 0.1264, 0.8764, 0.2214], ["Si", 0.6264, 0.3764, 0.2214], ["Si", 0.6264, 0.8764, 0.2214], ["Si", 0.2486, 0.9986, 0.1779], ["Si", 0.2486, 0.4986, 0.1779], ["Si", 0.7486, 0.9986, 0.1779], ["Si", 0.7486, 0.4986, 0.1779], ["Ge", 0.0014, 0.2514, 0.1779], ["Ge", 0.0014, 0.7514, 0.1779], ["Ge", 0.5014, 0.2514, 0.1779], ["Ge", 0.5014, 0.7514, 0.1779], ["Ge", 0.1264, 0.1236, 0.1334], ["Ge", 0.3736, 0.3764, 0.1334], ["Ge", 0.1264, 0.6236, 0.1334], ["Ge", 0.3736, 0.8764, 0.1334], ["Ge", 0.6264, 0.1236, 0.1334], ["Ge", 0.8736, 0.3764, 0.1334], ["Ge", 0.6264, 0.6236, 0.1334], ["Ge", 0.8736, 0.8764, 0.1334], ["Ge", 1.0, 0.0002, 0.0851], ["Ge", 0.2484, 0.2535, 0.0868], ["Ge", 0.0067, 0.4958, 0.0874], ["Ge", 0.2505, 0.7513, 0.089], ["Ge", 0.5011, 0.0, 0.0895], ["Ge", 0.7511, 0.2504, 0.0861], ["Ge", 0.504, 0.4981, 0.0856], ["Ge", 0.751, 0.751, 0.0864], ["Ge", 0.3742, 0.1231, 0.0453], ["Ge", 0.3752, 0.6282, 0.0436], ["Ge", 0.8785, 0.1301, 0.0381], ["Ge", 0.8761, 0.6163, 0.0435], ["Si", 0.14, 0.385, 0.04], ["Si", 0.1344, 0.8767, 0.0439], ["Si", 0.6325, 0.3772, 0.0401], ["Si", 0.6324, 0.8897, 0.0449], ["Si", 0.2772, 0.9797, 0.0019], ["Si", 0.2448, 0.5293, 0.9955], ["Si", 0.7212, 0.0334, 0.9981], ["Si", 0.7844, 0.4705, 0.998], ["Ge", 0.0045, 0.272, 0.9946], ["Ge", 0.0239, 0.7297, 0.0032], ["Ge", 0.5082, 0.2361, 0.9993], ["Ge", 0.491, 0.7768, 0.0033], ["Mg", 0.478, 0.7156, 0.8083], ["Mg", 0.3324, 0.7959, 0.5556], ["Mg", 0.5476, 0.2468, 0.7953], ["O", 0.0558, 0.7158, 0.8525], ["Ta", 0.2269, 0.7485, 0.8541], ["Mg", 0.6297, 0.6914, 0.7384], ["O", 0.227, 0.7173, 0.6939], ["O", 0.1573, 0.1558, 0.8107], ["O", 0.2861, 0.9526, 0.7429], ["O", 0.0275, 0.4807, 0.7055], ["O", 0.2974, 0.1872, 0.6459], ["Mg", 0.954, 0.1607, 0.9014], ["Mg", 0.9496, 0.1237, 0.6852], ["O", 0.0143, 0.4968, 0.9007], ["Mg", 0.417, 0.6953, 0.694], ["Mg", 0.0653, 0.3108, 0.7708], ["O", 0.8862, 0.1181, 0.5661], ["O", 0.4092, 0.4083, 0.5843], ["O", 0.9982, 0.9899, 0.8996], ["O", 0.6847, 0.3781, 0.8065], ["Mg", 0.8225, 0.8589, 0.6734], ["O", 0.2587, 0.3129, 0.8811], ["O", 0.7412, 0.5486, 0.8689], ["Mg", 0.7671, 0.7093, 0.8412], ["O", 0.9843, 0.7703, 0.9513], ["Mg", 0.3835, 0.6616, 0.9143], ["O", 0.3932, 0.6202, 0.5502], ["O", 0.5476, 0.0773, 0.4772], ["O", 0.3587, 0.1115, 0.8848], ["O", 0.9489, 0.6522, 0.5404], ["O", 0.4034, 0.7762, 0.8615], ["O", 0.9577, 0.7393, 0.6565], ["Ta", 0.9113, 0.8554, 0.7623], ["Ta", 0.5799, 0.7425, 0.6174], ["O", 0.497, 0.8397, 0.5798], ["Mg", 0.1569, 0.0637, 0.7546], ["Ta", 0.8142, 0.245, 0.8265], ["Mg", 0.0563, 0.0003, 0.8381], ["O", 0.5161, 0.5493, 0.8946], ["Mg", 0.1517, 0.9236, 0.9186], ["O", 0.743, 0.5308, 0.9548], ["O", 0.2223, 0.0372, 0.9594], ["O", 0.8909, 0.316, 0.7792], ["Mg", 0.601, 0.1737, 0.6896], ["O", 0.7423, 0.2074, 0.4926], ["Mg", 0.7454, 0.362, 0.7412], ["Mg", 0.6377, 0.5049, 0.6619], ["Mg", 0.8528, 0.455, 0.9079], ["O", 0.5389, 0.5644, 0.7094], ["Mg", 0.2873, 0.318, 0.5468], ["O", 0.6201, 0.1283, 0.9794], ["O", 0.7398, 0.7889, 0.8949], ["O", 0.4433, 0.1906, 0.5572], ["Ta", 0.3034, 0.199, 0.8347], ["Ta", 0.8147, 0.9848, 0.5902], ["O", 0.6528, 0.3304, 0.5748], ["O", 0.8247, 0.2617, 0.6901], ["Ta", 0.5922, 0.4893, 0.8409], ["O", 0.2124, 0.9242, 0.8558], ["Mg", 0.7054, 0.024, 0.498], ["Ta", 0.4509, 0.9527, 0.7595], ["Mg", 0.5264, 0.1717, 0.9012], ["Mg", 0.3026, 0.4693, 0.787], ["O", 0.4151, 0.6439, 0.6338], ["Mg", 0.1266, 0.7939, 0.6455], ["O", 0.5729, 0.7814, 0.6739], ["Mg", 0.2537, 0.1938, 0.9312], ["Mg", 0.0742, 0.6112, 0.8014], ["O", 0.8317, 0.2906, 0.8845], ["O", 0.7901, 0.4954, 0.6967], ["O", 0.258, 0.5825, 0.8729], ["O", 0.3253, 0.2845, 0.4862], ["Mg", 0.935, 0.4876, 0.5176], ["O", 0.9275, 0.8728, 0.5737], ["O", 0.631, 0.5845, 0.6028], ["O", 0.2136, 0.7621, 0.5044], ["Mg", 0.4993, 0.0207, 0.5795], ["O", 0.8166, 0.8689, 0.8112], ["Mg", 0.1997, 0.3008, 0.6816], ["O", 0.5842, 0.2882, 0.7363], ["Ta", 0.5211, 0.2783, 0.6044], ["O", 0.1283, 0.6127, 0.9839], ["O", 0.1842, 0.4684, 0.5583], ["Ta", 0.218, 0.0839, 0.6102], ["Mg", 0.0616, 0.3702, 0.5904], ["Mg", 0.6786, 0.9746, 0.8339], ["O", 0.4068, 0.0807, 0.8042], ["O", 0.5799, 0.0107, 0.8857], ["O", 0.9291, 0.1283, 0.8365], ["O", 0.1178, 0.9828, 0.6403], ["O", 0.2387, 0.6937, 0.7945], ["O", 0.4346, 0.261, 0.9493], ["Mg", 0.1294, 0.6245, 0.5308], ["O", 0.3874, 0.8842, 0.4675], ["Mg", 0.6564, 0.6371, 0.9188], ["Mg", 0.914, 0.6336, 0.7057], ["O", 0.5301, 0.328, 0.8658], ["Ta", 0.9233, 0.3924, 0.6693], ["Mg", 0.6257, 0.8892, 0.9244], ["O", 0.0652, 0.229, 0.945], ["Mg", 0.4227, 0.9569, 0.858], ["O", 0.1307, 0.4459, 0.8045], ["O", 0.8821, 0.3726, 0.9799], ["O", 0.0659, 0.5411, 0.4783], ["Mg", 0.798, 0.2628, 0.5503], ["Mg", 0.4999, 0.2409, 0.5001], ["O", 0.3724, 0.3072, 0.7985], ["Mg", 0.0227, 0.1626, 0.5283], ["O", 0.5353, 0.7467, 0.9496], ["O", 0.1588, 0.1954, 0.568], ["O", 0.0625, 0.9267, 0.7799], ["O", 0.6357, 0.6342, 0.4686], ["O", 0.7934, 0.7605, 0.7266], ["O", 0.7636, 0.9585, 0.9574], ["O", 0.6721, 0.0068, 0.5582], ["O", 0.1992, 0.7021, 0.5926], ["O", 0.828, 0.023, 0.6471], ["O", 0.7748, 0.8516, 0.4837], ["Mg", 0.8793, 0.8743, 0.9207], ["Mg", 0.9297, 0.8214, 0.5154], ["O", 0.221, 0.7637, 0.9185], ["O", 0.7406, 0.8085, 0.6142], ["Mg", 0.1479, 0.4459, 0.8687], ["O", 0.5581, 0.1282, 0.6291], ["O", 0.1138, 0.1554, 0.4671], ["O", 0.0962, 0.1976, 0.7229], ["O", 0.687, 0.1412, 0.8143], ["O", 0.9034, 0.9713, 0.7206], ["O", 0.4599, 0.7809, 0.748], ["O", 0.5377, 0.4239, 0.4967], ["O", 0.3833, 0.8887, 0.9886], ["O", 0.9545, 0.3325, 0.5416], ["O", 0.3242, 0.5045, 0.9542], ["O", 0.5413, 0.8988, 0.8082], ["O", 0.455, 0.5314, 0.8092], ["O", 0.8754, 0.4028, 0.4599], ["O", 0.2914, 0.4266, 0.7245], ["O", 0.9806, 0.9877, 0.4958], ["Mg", 0.5338, 0.5118, 0.5527], ["Mg", 0.4663, 0.4069, 0.7148], ["Mg", 0.1923, 0.8, 0.7481], ["O", 0.5436, 0.0334, 0.7226], ["Ta", 0.3009, 0.5594, 0.599], ["Mg", 0.1918, 0.5457, 0.6954], ["O", 0.644, 0.647, 0.8034], ["O", 0.9158, 0.4738, 0.6183], ["O", 0.0049, 0.7076, 0.7553], ["O", 0.54, 0.3566, 0.6579], ["Mg", 0.8965, 0.7011, 0.5988], ["O", 0.3166, 0.9782, 0.582], ["Mg", 0.0794, 0.6471, 0.9179], ["O", 0.2211, 0.4627, 0.6417], ["O", 0.0362, 0.2785, 0.6462], ["Mg", 0.4085, 0.4082, 0.9083]]}, "structure_after_r2scan": {"lattice_angstrom": [[11.229, 0.0, 0.0], [0.0, 11.229, 0.0], [0.0, 0.0, 31.555]], "sites_fractional": [["Ge", 0.0236, 0.024, 0.4456], ["Ge", 0.226, 0.2398, 0.4435], ["Ge", 0.9896, 0.4896, 0.4325], ["Ge", 0.2702, 0.7808, 0.4534], ["Ge", 0.4748, 0.9888, 0.4392], ["Ge", 0.7773, 0.2753, 0.4444], ["Ge", 0.5367, 0.5109, 0.4498], ["Ge", 0.7166, 0.7494, 0.4451], ["Ge", 0.3594, 0.1248, 0.3975], ["Ge", 0.372, 0.6198, 0.4101], ["Ge", 0.8757, 0.1232, 0.4005], ["Ge", 0.8647, 0.6375, 0.4001], ["Si", 0.1272, 0.3734, 0.395], ["Si", 0.1358, 0.8822, 0.4031], ["Si", 0.6338, 0.3804, 0.4001], ["Si", 0.6145, 0.8774, 0.3969], ["Si", 0.2463, 0.9973, 0.354], ["Si", 0.254, 0.5029, 0.3575], ["Si", 0.7476, 0.9986, 0.3565], ["Si", 0.7512, 0.503, 0.3554], ["Ge", 0.0002, 0.2471, 0.3543], ["Ge", 0.004, 0.7575, 0.358], ["Ge", 0.5013, 0.253, 0.3576], ["Ge", 0.4922, 0.7431, 0.3573], ["Ge", 0.1264, 0.1236, 0.3114], ["Ge", 0.3736, 0.3764, 0.3114], ["Ge", 0.1264, 0.6236, 0.3114], ["Ge", 0.3736, 0.8764, 0.3114], ["Ge", 0.6264, 0.1236, 0.3114], ["Ge", 0.8736, 0.3764, 0.3114], ["Ge", 0.6264, 0.6236, 0.3114], ["Ge", 0.8736, 0.8764, 0.3114], ["Ge", 0.0014, 0.9986, 0.2659], ["Ge", 0.2486, 0.2514, 0.2659], ["Ge", 0.0014, 0.4986, 0.2659], ["Ge", 0.2486, 0.7514, 0.2659], ["Ge", 0.5014, 0.9986, 0.2659], ["Ge", 0.7486, 0.2514, 0.2659], ["Ge", 0.5014, 0.4986, 0.2659], ["Ge", 0.7486, 0.7514, 0.2659], ["Ge", 0.3736, 0.1236, 0.2214], ["Ge", 0.3736, 0.6236, 0.2214], ["Ge", 0.8736, 0.1236, 0.2214], ["Ge", 0.8736, 0.6236, 0.2214], ["Si", 0.1264, 0.3764, 0.2214], ["Si", 0.1264, 0.8764, 0.2214], ["Si", 0.6264, 0.3764, 0.2214], ["Si", 0.6264, 0.8764, 0.2214], ["Si", 0.2486, 0.9986, 0.1779], ["Si", 0.2486, 0.4986, 0.1779], ["Si", 0.7486, 0.9986, 0.1779], ["Si", 0.7486, 0.4986, 0.1779], ["Ge", 0.0014, 0.2514, 0.1779], ["Ge", 0.0014, 0.7514, 0.1779], ["Ge", 0.5014, 0.2514, 0.1779], ["Ge", 0.5014, 0.7514, 0.1779], ["Ge", 0.1264, 0.1236, 0.1334], ["Ge", 0.3736, 0.3764, 0.1334], ["Ge", 0.1264, 0.6236, 0.1334], ["Ge", 0.3736, 0.8764, 0.1334], ["Ge", 0.6264, 0.1236, 0.1334], ["Ge", 0.8736, 0.3764, 0.1334], ["Ge", 0.6264, 0.6236, 0.1334], ["Ge", 0.8736, 0.8764, 0.1334], ["Ge", 0.9998, 0.9983, 0.0861], ["Ge", 0.248, 0.2524, 0.0876], ["Ge", 0.0048, 0.4963, 0.0873], ["Ge", 0.2513, 0.7493, 0.0898], ["Ge", 0.4999, 0.9996, 0.0896], ["Ge", 0.751, 0.2481, 0.0861], ["Ge", 0.5035, 0.4969, 0.0863], ["Ge", 0.7506, 0.7498, 0.0872], ["Ge", 0.3689, 0.1197, 0.0452], ["Ge", 0.3709, 0.623, 0.0439], ["Ge", 0.8752, 0.1219, 0.0382], ["Ge", 0.8717, 0.6155, 0.0427], ["Si", 0.1345, 0.3784, 0.0406], ["Si", 0.1327, 0.873, 0.045], ["Si", 0.628, 0.3733, 0.0403], ["Si", 0.628, 0.883, 0.0454], ["Si", 0.2726, 0.9744, 0.0021], ["Si", 0.2363, 0.5226, 0.9974], ["Si", 0.7174, 0.0236, 0.9988], ["Si", 0.7796, 0.4657, 0.9986], ["Ge", 0.9986, 0.2645, 0.9956], ["Ge", 0.022, 0.7286, 0.0039], ["Ge", 0.5052, 0.2299, 0.9997], ["Ge", 0.4845, 0.7723, 0.0043], ["Mg", 0.4615, 0.7093, 0.8073], ["Mg", 0.3184, 0.7894, 0.5601], ["Mg", 0.5333, 0.2338, 0.7962], ["O", 0.0458, 0.714, 0.8571], ["Ta", 0.2194, 0.7391, 0.8567], ["Mg", 0.6151, 0.6736, 0.7385], ["O", 0.2067, 0.7074, 0.6978], ["O", 0.1581, 0.134, 0.8136], ["O", 0.2726, 0.9552, 0.7456], ["O", 0.9931, 0.4684, 0.7082], ["O", 0.2744, 0.1762, 0.6475], ["Mg", 0.9424, 0.1552, 0.9002], ["Mg", 0.9215, 0.1317, 0.688], ["O", 0.0001, 0.4895, 0.9018], ["Mg", 0.3908, 0.6698, 0.6997], ["Mg", 0.0379, 0.342, 0.7601], ["O", 0.8711, 0.1113, 0.5631], ["O", 0.3897, 0.3967, 0.5836], ["O", 0.9867, 0.9848, 0.899], ["O", 0.6626, 0.3695, 0.8066], ["Mg", 0.8256, 0.8598, 0.6749], ["O", 0.2425, 0.305, 0.8813], ["O", 0.7228, 0.5397, 0.8684], ["Mg", 0.7478, 0.7014, 0.8413], ["O", 0.9885, 0.7753, 0.9517], ["Mg", 0.3726, 0.6484, 0.9164], ["O", 0.3738, 0.6163, 0.5554], ["O", 0.5433, 0.0762, 0.4788], ["O", 0.3473, 0.105, 0.8844], ["O", 0.9499, 0.6457, 0.5403], ["O", 0.3949, 0.7628, 0.8631], ["O", 0.9499, 0.7314, 0.6596], ["Ta", 0.8919, 0.8531, 0.7644], ["Ta", 0.587, 0.7362, 0.6176], ["O", 0.4812, 0.8311, 0.5882], ["Mg", 0.1361, 0.065, 0.7554], ["Ta", 0.8055, 0.2379, 0.8243], ["Mg", 0.0539, 0.9943, 0.8389], ["O", 0.5033, 0.5332, 0.8969], ["Mg", 0.1321, 0.9061, 0.9218], ["O", 0.7377, 0.5224, 0.9548], ["O", 0.2118, 0.0261, 0.9597], ["O", 0.8682, 0.3171, 0.7762], ["Mg", 0.5992, 0.165, 0.69], ["O", 0.7422, 0.2038, 0.493], ["Mg", 0.7096, 0.365, 0.7418], ["Mg", 0.5722, 0.515, 0.6648], ["Mg", 0.8379, 0.4485, 0.9056], ["O", 0.5038, 0.5398, 0.7218], ["Mg", 0.2692, 0.3077, 0.547], ["O", 0.618, 0.1217, 0.9822], ["O", 0.7294, 0.7754, 0.8966], ["O", 0.4315, 0.182, 0.5583], ["Ta", 0.2978, 0.1976, 0.8339], ["Ta", 0.807, 0.98, 0.5904], ["O", 0.6404, 0.3241, 0.5768], ["O", 0.7835, 0.2622, 0.6888], ["Ta", 0.5718, 0.4811, 0.8407], ["O", 0.2053, 0.9127, 0.8589], ["Mg", 0.7008, 0.0213, 0.4995], ["Ta", 0.4393, 0.9494, 0.759], ["Mg", 0.512, 0.1625, 0.8998], ["Mg", 0.2802, 0.4689, 0.7866], ["O", 0.3853, 0.5841, 0.6451], ["Mg", 0.1173, 0.7859, 0.6485], ["O", 0.5648, 0.7198, 0.6746], ["Mg", 0.2386, 0.1799, 0.9295], ["Mg", 0.0557, 0.6138, 0.8051], ["O", 0.8195, 0.2841, 0.8826], ["O", 0.7555, 0.5002, 0.6972], ["O", 0.2407, 0.571, 0.8756], ["O", 0.3131, 0.2782, 0.4872], ["Mg", 0.9385, 0.4796, 0.5175], ["O", 0.9161, 0.8642, 0.575], ["O", 0.6076, 0.5792, 0.6], ["O", 0.213, 0.7586, 0.5048], ["Mg", 0.4886, 0.0136, 0.5808], ["O", 0.797, 0.8633, 0.8133], ["Mg", 0.1703, 0.2911, 0.6802], ["O", 0.5609, 0.2717, 0.737], ["Ta", 0.5075, 0.2711, 0.6055], ["O", 0.1197, 0.6059, 0.9856], ["O", 0.1679, 0.4599, 0.557], ["Ta", 0.205, 0.0715, 0.6099], ["Mg", 0.0473, 0.3743, 0.5951], ["Mg", 0.6588, 0.9687, 0.8337], ["O", 0.4116, 0.0854, 0.8041], ["O", 0.5668, 0.0, 0.8867], ["O", 0.9251, 0.1268, 0.8343], ["O", 0.1089, 0.9667, 0.6393], ["O", 0.2233, 0.6889, 0.7964], ["O", 0.4318, 0.2521, 0.9496], ["Mg", 0.1287, 0.6182, 0.5281], ["O", 0.3881, 0.8815, 0.4678], ["Mg", 0.644, 0.6248, 0.9194], ["Mg", 0.8897, 0.6309, 0.7087], ["O", 0.5033, 0.3132, 0.8631], ["Ta", 0.8827, 0.3959, 0.6687], ["Mg", 0.6164, 0.8788, 0.9251], ["O", 0.0533, 0.2201, 0.9452], ["Mg", 0.4061, 0.9474, 0.8597], ["O", 0.1081, 0.4477, 0.8045], ["O", 0.8765, 0.3657, 0.983], ["O", 0.0662, 0.5333, 0.4775], ["Mg", 0.7863, 0.2627, 0.5511], ["Mg", 0.4847, 0.2364, 0.5009], ["O", 0.3521, 0.3069, 0.7942], ["Mg", 0.0105, 0.1623, 0.5286], ["O", 0.5264, 0.736, 0.951], ["O", 0.1445, 0.1843, 0.569], ["O", 0.0484, 0.9179, 0.7803], ["O", 0.6284, 0.6327, 0.4692], ["O", 0.7755, 0.7626, 0.7269], ["O", 0.7562, 0.9496, 0.9574], ["O", 0.6612, 0.9919, 0.5595], ["O", 0.187, 0.6934, 0.597], ["O", 0.8223, 0.0225, 0.6471], ["O", 0.7683, 0.8461, 0.4856], ["Mg", 0.8701, 0.8647, 0.9193], ["Mg", 0.924, 0.8145, 0.5166], ["O", 0.2174, 0.7528, 0.9215], ["O", 0.7361, 0.8092, 0.6191], ["Mg", 0.1297, 0.4356, 0.8682], ["O", 0.5475, 0.1214, 0.63], ["O", 0.1022, 0.1562, 0.4671], ["O", 0.07, 0.1971, 0.7235], ["O", 0.6794, 0.1324, 0.8139], ["O", 0.8869, 0.9723, 0.7229], ["O", 0.4438, 0.7778, 0.7466], ["O", 0.5247, 0.4218, 0.4962], ["O", 0.3825, 0.8884, 0.9891], ["O", 0.9436, 0.3299, 0.5456], ["O", 0.3139, 0.4951, 0.9561], ["O", 0.5211, 0.89, 0.809], ["O", 0.4319, 0.5287, 0.8128], ["O", 0.8749, 0.398, 0.4606], ["O", 0.2527, 0.4154, 0.7239], ["O", 0.9783, 0.979, 0.496], ["Mg", 0.5098, 0.5049, 0.5521], ["Mg", 0.4319, 0.3801, 0.7191], ["Mg", 0.1802, 0.8004, 0.7508], ["O", 0.5377, 0.0195, 0.7211], ["Ta", 0.2799, 0.5438, 0.6011], ["Mg", 0.1607, 0.5364, 0.6933], ["O", 0.6257, 0.6383, 0.8034], ["O", 0.8954, 0.4891, 0.6199], ["O", 0.9765, 0.7003, 0.7597], ["O", 0.51, 0.3499, 0.6588], ["Mg", 0.9054, 0.6784, 0.6009], ["O", 0.3075, 0.9703, 0.5814], ["Mg", 0.0744, 0.6355, 0.9191], ["O", 0.1731, 0.4463, 0.6393], ["O", 0.9932, 0.2769, 0.6478], ["Mg", 0.3911, 0.3964, 0.9086]]}, "definitions": "The barrier for holes is the channel's valence edge less the insulator's, and that for electrons is the insulator's conduction edge less the channel's. By our own rule, the glass's valence edge passes over one filled level for every 20 anions, which in oxides usually puts it 0.2 to 0.7 eV under the highest, and with nitrogen can put it further. Its conduction edge passes over up to as many empty levels that are spread over fewer than ten atoms.", "run_times": ["r²SCAN and HSE06 on the channel's crystal in our DFT code (8 atoms): 227 s on 16 vCPUs (AMD EPYC).", "melt, quench and vibrations of the glass with PET-MAD, 6 runs (115 atoms): 1,229 to 3,295 s each on 4 vCPUs (AMD EPYC, Intel Xeon).", "r²SCAN relaxation of the glass in our DFT code, 6 runs (115 atoms): 214 to 335 s each on 16 vCPUs (AMD EPYC, Intel Xeon).", "levels of the glass in our DFT code, once with HSE06 and twice with dielectric-dependent PBE0, 6 runs (115 atoms): 270 to 458 s each on 16 vCPUs (AMD EPYC, Intel Xeon).", "melt and quench of the insulator on the channel with PET-MAD, 10 runs (242 atoms): 1,206 to 2,637 s each on 16 vCPUs (AMD EPYC).", "r²SCAN relaxation of the stack in our DFT code, 10 runs (242 atoms): 223 to 637 s each on 16 vCPUs (AMD EPYC, Intel Xeon)."]}